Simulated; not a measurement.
{"property": "core-level binding energies and their shifts (XPS)", "surface": "Si(100)-(2×1), with one Cl on each dimer atom", "species": "Al(NMe2)3 (tris(dimethylamido)aluminium), after a reaction on the surface. It has become C6H18AlClN3 (with Cl from the slab, bonded to the surface's Si). Within the slab 1 Si–Cl bond opened.", "structure_from": "r²SCAN+rVV10 in our DFT code relaxed it, after a search with a learned potential. That search was for the whole adsorbate and met this product on the way, so other products may lie lower, and the barrier to it wasn't calculated. In that functional it lies at -0.95 eV from the clean slab and the free adsorbate.", "series": ["Core levels of the products of the adsorption of compounds of Al on Si(100)-(2×1), with one Cl on each dimer atom, changing the ligands", "Core levels of the products of the adsorption of Al(NMe2)3 on Si(100), changing how the surface is ended"], "slab": "The slab was cut from the bulk crystal, with 7 atomic layers and an H-capped back. The lowest 2 layers and their H are held. Here its cell has 56 Si, 34 H, 8 Cl, Al, 6 C and 3 N in all, on 1.18 nm², which makes 0.85 of the added species per nm².", "definition": "A binding energy is the energy that takes one electron out of that atom's core shell, with the other electrons relaxed and the nuclei held, as in the main line of an X-ray photoelectron spectrum (XPS). It counts from the clean face's vacuum level, with the substrate's own lines held where they are on the clean face, as spectra are aligned in practice. A measured spectrum counts from the sample's Fermi level, and so lies several eV lower, so it's the distances between the lines here, the substrate's included, that compare with one. A shift is this line less the other, so that a positive one is a higher binding energy. Its initial-state part is the change in the depth of the shell's Kohn–Sham level without a hole, and its final-state part is the rest, which is negative where the hole is better screened. Satellites, multiplets and vibrations are left out.", "method": "Plane-wave PAW DFT in VASP 6.6.1, in r²SCAN, HSE06 and PBEsol, all on that one structure, with a cutoff of 450 eV, real-space projectors, Gaussian smearing of 0.05 eV, a shifted 2×2 mesh, and the Coulomb kernel cut off across the vacuum. The PAW files are Si_GW, H, Cl_GW, Al_GW, C and N_GW. Each energy is the difference of two self-consistent total energies, with and without the hole (ΔSCF). The hole is spherical and has no spin, and the rest of the core is frozen. The runs have no spin. The electron leaves the slab. Our own classical correction turns the thin slab, with a hole in every cell, into a thick solid with one hole. It treats the hole as a charge in a layered dielectric (after Komsa and Pasquarello, Phys. Rev. Lett. 110, 095505, 2013), whose permittivity is the slab's own answer to a field in r²SCAN. With a hole the bands' fillings are held, with few or no empty bands, so VASP's warnings of too few bands and of their order are expected. The energy is minimised until a step gains under 3 meV, or for at most 16 steps (twice, if those still gain over 30), in PBEsol from the ground state's orbitals, and then in each other functional from the last one's. That aims at the state which grows out of the ground state, though where the hole pulls an empty level down, electrons can drift into it. HSE06 took one point of that mesh, plus r²SCAN's change from there to the whole mesh. Charges are Bader's, from critic2, and count the hole's own. They're only a rough guide to a shift, since a hole makes its atom's basin swell, and the border between two atoms of one element moves easily. So a species' gain of Bader electrons overstates what the hole draws from the slab, most of all where its atom is bonded to the surface. A bond here is a distance within about 0.4 Å of the sum of two covalent radii. For H that is 0.3 Å, so a line's fragment may be named without an H that bridges to the surface.", "scale": "The calculation gives only differences, so each functional is made to match one measured line of each element, which no shift depends on: Al 2p3/2 at 72.7 eV from the Fermi level in aluminium (as given by Preobrajenski et al., 2021), with HSE06 made to match r²SCAN on AlCl3 gas instead; N 1s at 405.52 eV in NH3 gas (as given by Jana and Herbert, 2023); C 1s at 290.84 eV in CH4 gas (as given by Wang and Chong, 2025); Si 2p3/2 at 107.1 eV in SiH4 gas (our estimate from the 107.3 eV that Ozaki et al., 2016 give for Si 2p, which we take for the doublet's centre); Cl 2p3/2 at 207.39 eV in HCl gas (as given by Beach, 1985). ", "known_errors": "Our lab check was on bare and ended faces of Si, Ge, diamond and SiC, small organic molecules on Si and Ge, and bare III–V faces. r²SCAN missed 31 measured shifts between two lines of one element in one sample by 0.12 eV on average, or 25% of their mean size (HSE06 by 0.12 eV and PBEsol by 0.14 eV), and by 0.6 at most, and had the right sign in 24 of the 25 of 0.2 eV or more. It missed 6 distances between lines of unlike elements by 0.17 eV on average, or 0.06% (HSE06 by 0.16 eV and PBEsol by 0.24 eV), and by 0.3 at most. In a change of those from one species or surface to another it missed by 0.23 eV, or 25% of the changes' mean size. That met our own marks. It had no case like this one, with such a species on this sort of substrate, so these values' errors may be larger. The scale of Al is set in a metallic crystal, and carries over to other materials less well. On such scales r²SCAN's binding energies of gases were off from measurements by -0.1 to +0.1 eV for Sn, -1.2 to -0.3 eV for Ti, -1.1 to -0.3 eV for Cr, +0.3 to +0.4 eV for Fe and +0.2 to +0.9 eV for Co (at most 0.3%), and no other element was tested. A distance between such a line and another element's has that error too, and shifts between like compounds should be surer. On the molecules by which we chose the PAW files, r²SCAN's shifts differed on average from those of all-electron PySCF, whose whole core relaxes, by 0.15 eV for Al (6%; 6 molecules; 0.09 eV in the final-state part alone), 0.04 eV for N (1%; 8 molecules; 0.02 eV in the final-state part alone), 0.05 eV for C (1%; 10 molecules; 0.03 eV in the final-state part alone), 0.18 eV for Si (7%; 6 molecules; 0.11 eV in the final-state part alone) and 0.09 eV for Cl (3%; 7 molecules; 0.03 eV in the final-state part alone). In tests on a few insulators and semiconductors, a line moved by 0.03 eV on average and 0.16 at most with the holes twice as far apart, at the same coverage (21 holes, in PBEsol); by 0.03 eV on average and 0.10 at most with a thicker slab (9 holes, in PBEsol); by 0.01 eV on average and 0.08 at most with a finer k-mesh (15 holes, in PBEsol); by 0.03 eV on average and 0.13 at most with a cutoff of 600 eV and exact projectors (9 holes, in r²SCAN). No shift of a surface species from a free molecule was checked against measurements, and such a one also has the error of the face's vacuum level. The lines are for this coverage, and include the field of the species in the other cells. In three PBEsol tests outside metals, a quarter of the coverage moved a line by 0.14 to 0.37 eV, or 14 to 27% of the species' change to the vacuum level. A line also depends on its structure: bonds 0.02 Å shorter moved one molecule's Hf 4f by 0.22 eV.", "substrate": {"about": "Its own lines are of a hole on one atom near the clean slab's middle, which is only 6 Å under its outermost atoms, moved by their initial-state shifts to the mean of that element's atoms there.", "binding_energy_eV": {"Si 2p3/2": {"r²SCAN": 104.93, "HSE06": 105.07, "PBEsol": 105.01}}, "standard_deviation_of_those_atoms'_levels_in_r²SCAN_eV": {"Si": 0.14}, "electronic_permittivity_in_the_slab's_middle_in_r²SCAN": 11.4, "change_of_the_vacuum_level_from_the_clean_face's_in_r²SCAN_eV": -0.05}, "lines": [{"line": "Al 2p3/2", "atom": "Al1", "which_is": "Al in C6H18AlN3, bonded to 3 N, and to Cl of the surface", "atoms_like_it_with_itself": 1, "bond_lengths_ang": {"N": [1.79, 1.8, 2.07], "surface Cl": [2.16]}, "height_over_the_clean_face's_outermost_heavy_atom_ang": 1.7, "binding_energy_eV": {"r²SCAN": 78.17, "HSE06": 78.1, "PBEsol": 78.05}, "shifts": [{"from": "free Al(NMe2)3's Al bonded to 3 N", "eV": {"r²SCAN": -0.5, "HSE06": -0.58, "PBEsol": -0.51}, "initial-state_part_in_r²SCAN_eV": 0.87, "final-state_part_in_r²SCAN_eV": -1.37}], "in_r²SCAN": {"bader_charge_without_and_with_the_hole_e": [2.4, 2.67], "species'_gain_of_bader_electrons_with_the_hole": 0.3, "correction_for_the_hole's_images_already_included_eV": 3.2}}, {"line": "N 1s", "atom": "N2", "which_is": "N in C6H18AlN3, bonded to 2 C and Al, and to Si of the surface", "atoms_like_it_with_itself": 1, "bond_lengths_ang": {"C": [1.49, 1.49], "Al": [2.07], "surface Si": [1.85]}, "height_over_the_clean_face's_outermost_heavy_atom_ang": -0.2, "binding_energy_eV": {"r²SCAN": 404.57, "HSE06": 404.65, "PBEsol": 404.66}, "shifts": [{"from": "free Al(NMe2)3's N bonded to 2 C and Al", "eV": {"r²SCAN": 1.13, "HSE06": 1.21, "PBEsol": 1.06}, "initial-state_part_in_r²SCAN_eV": 3.08, "final-state_part_in_r²SCAN_eV": -1.95}], "in_r²SCAN": {"bader_charge_without_and_with_the_hole_e": [-1.57, -1.36], "species'_gain_of_bader_electrons_with_the_hole": 0.22, "correction_for_the_hole's_images_already_included_eV": 2.9}}, {"line": "C 1s", "atom": "C3", "which_is": "C in C6H18AlN3, bonded to 3 H and N", "atoms_like_it_with_itself": 4, "bond_lengths_ang": {"H": [1.09, 1.1, 1.11], "N": [1.44]}, "height_over_the_clean_face's_outermost_heavy_atom_ang": 2.8, "binding_energy_eV": {"r²SCAN": 289.94, "HSE06": 289.92, "PBEsol": 290.0}, "shifts": [{"from": "free Al(NMe2)3's C bonded to 3 H and N", "eV": {"r²SCAN": -1.1, "HSE06": -1.14, "PBEsol": -1.04}, "initial-state_part_in_r²SCAN_eV": 0.08, "final-state_part_in_r²SCAN_eV": -1.18}], "in_r²SCAN": {"bader_charge_without_and_with_the_hole_e": [0.45, -0.75], "species'_gain_of_bader_electrons_with_the_hole": 0.12, "range_of_the_like_atoms'_initial-state_shifts_from_this_one_eV": [-0.05, 0.16], "correction_for_the_hole's_images_already_included_eV": 3.42}}, {"line": "C 1s", "atom": "C4", "which_is": "C in C6H18AlN3, bonded to 3 H and N", "atoms_like_it_with_itself": 2, "bond_lengths_ang": {"H": [1.08, 1.09, 1.1], "N": [1.49]}, "height_over_the_clean_face's_outermost_heavy_atom_ang": 0.0, "binding_energy_eV": {"r²SCAN": 290.51, "HSE06": 290.55, "PBEsol": 290.45}, "shifts": [{"from": "free Al(NMe2)3's C bonded to 3 H and N", "eV": {"r²SCAN": -0.54, "HSE06": -0.51, "PBEsol": -0.59}, "initial-state_part_in_r²SCAN_eV": 1.34, "final-state_part_in_r²SCAN_eV": -1.88}], "in_r²SCAN": {"bader_charge_without_and_with_the_hole_e": [0.25, -0.84], "species'_gain_of_bader_electrons_with_the_hole": 0.16, "correction_for_the_hole's_images_already_included_eV": 2.92}}, {"line": "N 1s", "atom": "N5", "which_is": "N in C6H18AlN3, bonded to 2 C and Al", "atoms_like_it_with_itself": 2, "bond_lengths_ang": {"C": [1.44, 1.45], "Al": [1.79]}, "height_over_the_clean_face's_outermost_heavy_atom_ang": 2.3, "binding_energy_eV": {"r²SCAN": 402.24, "HSE06": 402.23, "PBEsol": 402.46}, "shifts": [{"from": "free Al(NMe2)3's N bonded to 2 C and Al", "eV": {"r²SCAN": -1.19, "HSE06": -1.22, "PBEsol": -1.13}, "initial-state_part_in_r²SCAN_eV": 0.0, "final-state_part_in_r²SCAN_eV": -1.19}], "in_r²SCAN": {"bader_charge_without_and_with_the_hole_e": [-1.51, -1.3], "species'_gain_of_bader_electrons_with_the_hole": 0.15, "range_of_the_like_atoms'_initial-state_shifts_from_this_one_eV": [0.0, 0.06], "correction_for_the_hole's_images_already_included_eV": 3.34}}, {"line": "Si 2p3/2", "atom": "Si6", "which_is": "surface Si bonded to 3 Si, and to N of the species", "atoms_like_it_with_itself": 1, "bond_lengths_ang": {"Si": [2.39, 2.39, 2.47], "species N": [1.85]}, "height_over_the_clean_face's_outermost_heavy_atom_ang": -1.7, "doubt": "Its energy was slow to settle, probably as electrons drifted into a level that the hole pulls down. So every functional's value may include some or all of that transfer, and a measured line may be split, or lie higher. ", "binding_energy_eV": {"r²SCAN": 105.82, "HSE06": 106.06, "PBEsol": 105.83}, "shifts": [{"from": "the substrate's own line", "eV": {"r²SCAN": 0.9, "HSE06": 0.99, "PBEsol": 0.82}, "initial-state_part_in_r²SCAN_eV": 0.7, "final-state_part_in_r²SCAN_eV": 0.2}], "in_r²SCAN": {"bader_charge_without_and_with_the_hole_e": [0.73, -0.37], "correction_for_the_hole's_images_already_included_eV": 2.87}}, {"line": "Cl 2p3/2", "atom": "Cl7", "which_is": "surface Cl bonded to Al of the species", "atoms_like_it_with_itself": 1, "bond_lengths_ang": {"species Al": [2.16]}, "height_over_the_clean_face's_outermost_heavy_atom_ang": 0.9, "binding_energy_eV": {"r²SCAN": 203.55, "HSE06": 203.5, "PBEsol": 203.61}, "in_r²SCAN": {"bader_charge_without_and_with_the_hole_e": [-0.81, -0.03], "correction_for_the_hole's_images_already_included_eV": 3.06}}], "agreement_of_the_functionals": {"shifts_whose_sign_they_agree_on": 6, "shifts_whose_sign_they_disagree_on": 0, "their_mean_span": "0.11 eV, or 12% of the shifts' mean size"}, "clean_face's_top_atoms'_binding_energies_in_r²SCAN_eV": ["Cl bonded to Si, 0.0 Å deep: 204.56", "Si bonded to Cl and 3 Si, 1.9 Å deep: 105.80", "Si bonded to 4 Si, 3.2 Å deep: 104.85"], "structure": {"about": "In Å, with z along the outward normal. The atoms with lines are numbered, and the rest of the species and the slab's nearest atoms follow.", "cell_ang": [[10.872, 0.0, 0.0], [0.0, 10.872, 0.0], [0.0, 0.0, 26.0]], "atoms": ["Al1 0.00 0.00 0.00", "N2 0.30 -0.90 -1.84", "C3 2.61 0.39 1.18", "C4 -0.06 -2.32 -1.63", "N5 -1.53 -0.62 0.68", "Si6 -0.42 -0.22 -3.41", "Cl7 0.09 2.01 -0.77", "C 1.58 -1.72 1.62", "N 1.42 -0.42 1.02", "H 1.84 -1.65 2.69", "H 0.67 -2.31 1.54", "H 2.40 -2.30 1.14", "H 2.45 1.40 0.81", "H 3.48 -0.03 0.65", "H 2.89 0.46 2.24", "C 1.79 -0.84 -1.97", "H 0.47 -2.69 -0.76", "H 0.23 -2.94 -2.49", "H -1.12 -2.41 -1.46", "H 2.12 -1.37 -2.87", "H 2.13 0.19 -2.00", "H 2.24 -1.32 -1.10", "C -2.79 -0.70 0.00", "C -1.71 -0.77 2.11", "H -2.66 -0.67 -1.09", "H -3.47 0.13 0.25", "H -3.33 -1.63 0.23", "H -0.77 -0.65 2.64", "H -2.12 -1.76 2.36", "H -2.42 -0.03 2.51", "Cl -3.09 -3.71 -1.70", "Cl 3.25 2.28 -1.78", "Si -1.36 -2.01 -4.70", "Si 1.33 0.73 -4.72", "Si -2.19 1.50 -3.52", "Cl 3.04 -3.84 -1.59", "Si 2.32 2.58 -3.59", "Cl -3.08 2.20 -1.81", "Cl -0.04 5.08 -1.80", "Si 4.18 -2.18 -4.83", "Cl 5.30 -0.77 -1.73", "Si 3.34 -4.04 -3.63", "Si -3.24 -2.98 -3.62", "Si 2.74 -0.71 -6.02", "Si 1.51 -4.87 -4.85", "Si 5.96 -1.23 -3.63", "Si 0.05 -3.42 -6.03"]}, "run_times": ["the ground state of a slab in VASP, in PBEsol and then r²SCAN, with its answer to a field (108 atoms): 670 s on 16 vCPUs (AMD EPYC).", "the ground state of a slab in VASP, in PBEsol and then r²SCAN and then HSE06 (108 atoms): 948 s on 16 vCPUs (AMD EPYC).", "a core hole of a slab in VASP, in PBEsol and then r²SCAN, 7 runs (108 atoms): 279 to 576 s each on 16 vCPUs (AMD EPYC, Intel Xeon).", "a core hole of a slab in VASP, in PBEsol and then r²SCAN and then HSE06, 7 runs (108 atoms): 423 to 696 s each on 16 vCPUs (AMD EPYC, Intel Xeon)."]}